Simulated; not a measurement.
{"formula": "Ti2Pt9Ga", "space_group": "P4/mmm", "property": "relaxed structure and formation energy", "method": {"name": "r²SCAN", "program": "our DFT code", "known_error": "On alloys and other crystals with few anions or none in our tests, it missed measured formation enthalpies by 0.05 eV per atom and volumes by 1.5% on average. Its competing phases and elements may have used any of our builds. Put on one zero, their energies agreed within 0.13 meV per atom in nine of ten, but about one magnetic run in fifty ended in another state."}, "notes": ["A learned potential took the relaxation's first steps, and DFT finished it. No distortion of lower symmetry was looked for, except any that an order of spins or orbitals brings, so the crystal may be unstable against one.", "The values with spin–orbit coupling rest on a further run, with no atom moved. All the others leave it out. In our tests on six compounds, our DFT code and VASP differed by 0.01 eV per atom on average in the coupling's effect on the formation energy.", "The hull is built from a list of measured and predicted phases of these elements, in the same method. Most of those were relaxed by a learned potential and then loosely by DFT, which in a few left the potential's cell as it was.", "In our tests the cohesive energies of 22 transition metals missed by 0.4 eV per atom on average, and a compound carries its elements' errors in proportion.", "The states at the Fermi level are averaged over about 0.1 eV.", "A label such as Pt1 counts that element's sites, in the structure's order.", "The formation energy is relative to ω-Ti (lower in r²SCAN than its usual form), fcc Pt and α-Ga.", "Our list of phases has no other structure of this formula, so none was compared."], "structure": {"cell": {"a": 3.917, "c": 11.746}, "sites": [["Ti", "2g", 0, 0, 0.3303], ["Pt", "1c", 0.5, 0.5, 0], ["Pt", "2e", 0, 0.5, 0.5], ["Pt", "2h", 0.5, 0.5, 0.3346], ["Pt", "4i", 0, 0.5, 0.1703], ["Ga", "1a", 0, 0, 0]], "relaxed_in": "r²SCAN", "before_relaxation": {"source": "a calculated one from the Alexandria database", "space_group": "P4/mmm", "cell": {"a": 3.948, "c": 11.831}, "sites": [["Ti", "2g", 0, 0, 0.3304], ["Pt", "1c", 0.5, 0.5, 0], ["Pt", "2e", 0, 0.5, 0.5], ["Pt", "2h", 0.5, 0.5, 0.3348], ["Pt", "4i", 0, 0.5, 0.1708], ["Ga", "1a", 0, 0, 0]]}}, "values": {"formation_energy_eV_per_atom": -0.798, "energy_above_hull_meV_per_atom": 0, "cohesive_energy_eV_per_atom": 6.08, "band_gap_eV": 0.0, "states_at_fermi_level_per_eV_per_atom": 0.36, "unenhanced_sommerfeld_coefficient_mJ_per_K2_per_mol_of_atoms": 0.85, "density_g_per_cm3": 17.7, "volume_Å3_per_atom": 15.02, "magnetic_order": "none", "formation_energy_with_spin_orbit_eV_per_atom": -0.774, "band_gap_with_spin_orbit_eV": 0.0, "states_at_fermi_level_with_spin_orbit_per_eV_per_atom": 0.37, "dimensions_of_bonding": 3, "is_polar": false, "nearest_neighbours_Å": {"Ti–Pt": 2.71, "Pt–Pt": 2.75, "Pt–Ga": 2.77}, "neighbours": {"Ti": "12 Pt (4 at 2.71, 4 at 2.77 and 4 at 2.79 Å) [cuboctahedron]", "Pt1": "4 Ga at 2.77 Å and 8 Pt at 2.80 Å [cuboctahedron]", "Pt2": "8 Pt (4 at 2.76 and 4 at 2.77 Å) and 4 Ti at 2.79 Å [cuboctahedron]", "Pt3": "8 Pt (4 at 2.75 and 4 at 2.76 Å) and 4 Ti at 2.77 Å [cuboctahedron]", "Pt4": "2 Ti at 2.71 Å, 8 Pt (2 at 2.75, 4 at 2.77 and 2 at 2.80 Å) and 2 Ga at 2.80 Å [cuboctahedron]", "Ga": "12 Pt (4 at 2.77 and 8 at 2.80 Å) [cuboctahedron]"}, "shortest_distances_of_other_pairs_Å": {"Ti–Ga": 3.88, "Ti–Ti": 3.92, "Ga–Ga": 3.92}, "lowest_mixture_of_other_formulas": [{"formula": "TiPt6Ga", "space_group": "P4/mmm", "share_of_atoms": 0.667, "formation_energy_eV_per_atom": -0.726, "structure_is_by_analogy": true}, {"formula": "TiPt3", "space_group": "P6_3/mmc", "share_of_atoms": 0.333, "formation_energy_eV_per_atom": -0.919, "structure_is_from": "the Materials Project"}], "energy_above_that_mixture_meV_per_atom": -8}, "notes_on_the_results": {"notes": ["The relaxed crystal is itself among the listed phases, one from Alexandria.", "No lower state came from starting with parallel spins."]}, "run_times": {"relaxation_and_ground_state": ["The learned potential PET-MAD, first guess at the structure, which DFT may not use (12 atoms): 16 s on 4 vCPUs (AMD EPYC).", "Our DFT code, r²SCAN single point, 5 runs (12 atoms): from 10 s (243 k-points, light settings) to 18 s (243 k-points, spin-polarised, light settings) on 4 vCPUs (AMD EPYC), summing to 77 s.", "Our DFT code, r²SCAN relaxation (12 atoms, 196 k-points, 5 steps): 10 s on 16 vCPUs (AMD EPYC).", "Our DFT code, r²SCAN single point with band energies (12 atoms, 256 k-points, bands at 126 k-points): 11 s on 16 vCPUs (AMD EPYC).", "Our DFT code, r²SCAN single point with density of states (12 atoms, 128 k-points, 1,024-point k-mesh for the density of states): 10 s on 16 vCPUs (AMD EPYC).", "Our DFT code, r²SCAN+SOC single point with density of states (12 atoms, 128 k-points, 1,024-point k-mesh for the density of states): 21 s on 16 vCPUs (AMD EPYC).", "Together these used 20 vCPU-minutes."]}}